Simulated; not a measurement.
{"series": "Core levels after adsorption of the monoaminosilanes on hydroxylated monoclinic HfO₂(-111), with 2.3 terminal OH and 2.3 bridging OH per nm²", "what_changes": "the amino group", "about": "These values are gathered from the members' own records, and the series may have further members that aren't given here. A pair of members is compared in the methods that have both. The methods disagree on it if two put it in opposite orders, each by more than any stated margin, and it's otherwise too close to tell if one is within that margin. Signs are counted likewise. A percentage is null where the mean size is within the margin. Agreement between methods doesn't show that they're right.", "quantities": [{"quantity": "Si 2p3/2 binding energy from the clean face's vacuum level, in eV", "methods_and_checks": ["Plane-wave PAW DFT in VASP 6.6.1, as the difference of total energies with and without a core hole, corrected on a surface for the hole's periodic images. Each functional takes the same structure, which r²SCAN+rVV10 in our DFT code relaxed, mostly from a learned potential's proposal. Each element's binding energies are tied to one measured line, so the functionals' agreement on their size shows little, and it's their changes between members that test them. The runs have a frozen core, and on our test molecules r²SCAN's 2p shifts of Al, Si, P and S were on average 6 to 7% larger than all-electron PySCF's, by up to 0.6 eV, and some metals' were off by as large a share or more. A small shift whose initial- and final-state parts nearly cancel can be off by a larger one. A member with unlike atoms of an element gives the sort that its note names. Unless the quantity names an element, that atom can be of another element from one member to the next, as the one that binds comes first. Outside metals each face has its own zero, its vacuum level, so a change of binding energy between faces includes that of their potentials, and spectra wouldn't show it as it stands. Members can differ in their site and coverage, and their own records have the known errors."], "members": [{"member": "SiH3(NMe2)", "note": "2p3/2 of Si in SiH3(NMe2), bonded to 3 H and N, and to 2 O of the surface; its sort is unchecked against measurements", "r²SCAN": 106.23, "HSE06": 106.32, "PBEsol": 106.09}, {"member": "SiH3(NEt2)", "note": "2p3/2 of Si in SiH3(NEt2), bonded to 3 H and N, and to 2 O of the surface; its sort is unchecked against measurements", "r²SCAN": 106.22, "HSE06": 106.31, "PBEsol": 106.08}, {"member": "SiH3(NiPr2)", "note": "2p3/2 of Si in SiH3(NiPr2), bonded to 3 H and N, and to O of the surface; its sort is unchecked against measurements", "r²SCAN": 105.89, "HSE06": 105.98, "PBEsol": 105.78}, {"member": "SiH3(NSi2H6)", "note": "2p3/2 of Si in SiH3(NSi2H6), bonded to 3 H and N, and to 2 O of the surface; its sort is unchecked against measurements", "r²SCAN": 105.91, "HSE06": 105.98, "PBEsol": 105.77}], "agreement": {"margin": 0.1, "all methods": {"on_each_member's_sign": {"agree": 4, "disagree": 0}, "on_each_pair's_order": {"agree": 4, "disagree": 0, "too_close_to_tell": 2}}, "HSE06 against r²SCAN": {"on_each_member's_sign": {"agree": 4, "disagree": 0}, "on_each_pair's_order": {"agree": 4, "disagree": 0, "too_close_to_tell": 2}, "mean_difference": 0.085, "mean_absolute_difference_as_percent_of_the_mean_size": 0.1, "mean_absolute_difference_in_changes_between_members_as_percent_of_their_mean_size": 4.5}, "PBEsol against r²SCAN": {"on_each_member's_sign": {"agree": 4, "disagree": 0}, "on_each_pair's_order": {"agree": 4, "disagree": 0, "too_close_to_tell": 2}, "mean_difference": -0.133, "mean_absolute_difference_as_percent_of_the_mean_size": 0.1, "mean_absolute_difference_in_changes_between_members_as_percent_of_their_mean_size": 6.8}}}, {"quantity": "shift of the named atom's line from the free molecule's, in eV", "methods_and_checks": ["Plane-wave PAW DFT in VASP 6.6.1, as the difference of total energies with and without a core hole, corrected on a surface for the hole's periodic images. Each functional takes the same structure, which r²SCAN+rVV10 in our DFT code relaxed, mostly from a learned potential's proposal. Each element's binding energies are tied to one measured line, so the functionals' agreement on their size shows little, and it's their changes between members that test them. The runs have a frozen core, and on our test molecules r²SCAN's 2p shifts of Al, Si, P and S were on average 6 to 7% larger than all-electron PySCF's, by up to 0.6 eV, and some metals' were off by as large a share or more. A small shift whose initial- and final-state parts nearly cancel can be off by a larger one. A member with unlike atoms of an element gives the sort that its note names. Unless the quantity names an element, that atom can be of another element from one member to the next, as the one that binds comes first. Outside metals each face has its own zero, its vacuum level, so a change of binding energy between faces includes that of their potentials, and spectra wouldn't show it as it stands. Members can differ in their site and coverage, and their own records have the known errors."], "members": [{"member": "SiH3(NMe2)", "note": "2p3/2 of Si in SiH3(NMe2), bonded to 3 H and N, and to 2 O of the surface; counted from free SiH3(NMe2)'s Si bonded to 3 H and N; its sort is unchecked against measurements", "r²SCAN": -0.48, "HSE06": -0.41, "PBEsol": -0.59}, {"member": "SiH3(NEt2)", "note": "2p3/2 of Si in SiH3(NEt2), bonded to 3 H and N, and to 2 O of the surface; counted from free SiH3(NEt2)'s Si bonded to 3 H and N; its sort is unchecked against measurements", "r²SCAN": -0.33, "HSE06": -0.26, "PBEsol": -0.43}, {"member": "SiH3(NiPr2)", "note": "2p3/2 of Si in SiH3(NiPr2), bonded to 3 H and N, and to O of the surface; counted from free SiH3(NiPr2)'s Si bonded to 3 H and N; its sort is unchecked against measurements", "r²SCAN": -0.52, "HSE06": -0.46, "PBEsol": -0.61}, {"member": "SiH3(NSi2H6)", "note": "2p3/2 of Si in SiH3(NSi2H6), bonded to 3 H and N, and to 2 O of the surface; counted from free SiH3(NSi2H6)'s Si bonded to 3 H and N; its sort is unchecked against measurements", "r²SCAN": -1.25, "HSE06": -1.17, "PBEsol": -1.34}], "agreement": {"margin": 0.1, "all methods": {"on_each_member's_sign": {"agree": 4, "disagree": 0}, "on_each_pair's_order": {"agree": 5, "disagree": 0, "too_close_to_tell": 1}}, "HSE06 against r²SCAN": {"on_each_member's_sign": {"agree": 4, "disagree": 0}, "on_each_pair's_order": {"agree": 5, "disagree": 0, "too_close_to_tell": 1}, "mean_difference": 0.07, "mean_absolute_difference_as_percent_of_the_mean_size": 10.9, "mean_absolute_difference_in_changes_between_members_as_percent_of_their_mean_size": 2.1}, "PBEsol against r²SCAN": {"on_each_member's_sign": {"agree": 4, "disagree": 0}, "on_each_pair's_order": {"agree": 5, "disagree": 0, "too_close_to_tell": 1}, "mean_difference": -0.0975, "mean_absolute_difference_as_percent_of_the_mean_size": 15.1, "mean_absolute_difference_in_changes_between_members_as_percent_of_their_mean_size": 2.5}}}, {"quantity": "N 1s binding energy from the clean face's vacuum level, in eV", "methods_and_checks": ["Plane-wave PAW DFT in VASP 6.6.1, as the difference of total energies with and without a core hole, corrected on a surface for the hole's periodic images. Each functional takes the same structure, which r²SCAN+rVV10 in our DFT code relaxed, mostly from a learned potential's proposal. Each element's binding energies are tied to one measured line, so the functionals' agreement on their size shows little, and it's their changes between members that test them. The runs have a frozen core, and on our test molecules r²SCAN's 2p shifts of Al, Si, P and S were on average 6 to 7% larger than all-electron PySCF's, by up to 0.6 eV, and some metals' were off by as large a share or more. A small shift whose initial- and final-state parts nearly cancel can be off by a larger one. A member with unlike atoms of an element gives the sort that its note names. Unless the quantity names an element, that atom can be of another element from one member to the next, as the one that binds comes first. Outside metals each face has its own zero, its vacuum level, so a change of binding energy between faces includes that of their potentials, and spectra wouldn't show it as it stands. Members can differ in their site and coverage, and their own records have the known errors."], "members": [{"member": "SiH3(NMe2)", "note": "1s of N in SiH3(NMe2), bonded to 2 C and Si, and to Hf of the surface; its sort is unchecked against measurements", "r²SCAN": 403.27, "HSE06": 403.37, "PBEsol": 403.43}, {"member": "SiH3(NEt2)", "note": "1s of N in SiH3(NEt2), bonded to 2 C and Si, and to Hf of the surface; its sort is unchecked against measurements", "r²SCAN": 403.01, "HSE06": 403.1, "PBEsol": 403.17}, {"member": "SiH3(NiPr2)", "note": "1s of N in SiH3(NiPr2), bonded to 2 C and Si; its sort is unchecked against measurements", "r²SCAN": 402.96, "HSE06": 403.04, "PBEsol": 403.14}, {"member": "SiH3(NSi2H6)", "note": "1s of N in SiH3(NSi2H6), bonded to 3 Si, and to Hf of the surface; its sort is unchecked against measurements", "r²SCAN": 402.34, "HSE06": 402.41, "PBEsol": 402.48}], "agreement": {"margin": 0.1, "all methods": {"on_each_member's_sign": {"agree": 4, "disagree": 0}, "on_each_pair's_order": {"agree": 5, "disagree": 0, "too_close_to_tell": 1}}, "HSE06 against r²SCAN": {"on_each_member's_sign": {"agree": 4, "disagree": 0}, "on_each_pair's_order": {"agree": 5, "disagree": 0, "too_close_to_tell": 1}, "mean_difference": 0.085, "mean_absolute_difference_as_percent_of_the_mean_size": 0.0, "mean_absolute_difference_in_changes_between_members_as_percent_of_their_mean_size": 3.5}, "PBEsol against r²SCAN": {"on_each_member's_sign": {"agree": 4, "disagree": 0}, "on_each_pair's_order": {"agree": 5, "disagree": 0, "too_close_to_tell": 1}, "mean_difference": 0.16, "mean_absolute_difference_as_percent_of_the_mean_size": 0.0, "mean_absolute_difference_in_changes_between_members_as_percent_of_their_mean_size": 4.2}}}, {"quantity": "C 1s binding energy from the clean face's vacuum level, in eV", "methods_and_checks": ["Plane-wave PAW DFT in VASP 6.6.1, as the difference of total energies with and without a core hole, corrected on a surface for the hole's periodic images. Each functional takes the same structure, which r²SCAN+rVV10 in our DFT code relaxed, mostly from a learned potential's proposal. Each element's binding energies are tied to one measured line, so the functionals' agreement on their size shows little, and it's their changes between members that test them. The runs have a frozen core, and on our test molecules r²SCAN's 2p shifts of Al, Si, P and S were on average 6 to 7% larger than all-electron PySCF's, by up to 0.6 eV, and some metals' were off by as large a share or more. A small shift whose initial- and final-state parts nearly cancel can be off by a larger one. A member with unlike atoms of an element gives the sort that its note names. Unless the quantity names an element, that atom can be of another element from one member to the next, as the one that binds comes first. Outside metals each face has its own zero, its vacuum level, so a change of binding energy between faces includes that of their potentials, and spectra wouldn't show it as it stands. Members can differ in their site and coverage, and their own records have the known errors."], "members": [{"member": "SiH3(NMe2)", "note": "1s of C in SiH3(NMe2), bonded to 3 H and N; its sort is unchecked against measurements", "r²SCAN": 289.87, "HSE06": 289.92, "PBEsol": 289.85}, {"member": "SiH3(NEt2)", "note": "1s of C in SiH3(NEt2), bonded to 2 H, N and C; its sort is unchecked against measurements", "r²SCAN": 289.8, "HSE06": 289.86, "PBEsol": 289.81}, {"member": "SiH3(NiPr2)", "note": "1s of C in SiH3(NiPr2), bonded to H, N and 2 C; its sort is unchecked against measurements", "r²SCAN": 290.54, "HSE06": 290.62, "PBEsol": 290.59}], "agreement": {"margin": 0.1, "all methods": {"on_each_member's_sign": {"agree": 3, "disagree": 0}, "on_each_pair's_order": {"agree": 2, "disagree": 0, "too_close_to_tell": 1}}, "HSE06 against r²SCAN": {"on_each_member's_sign": {"agree": 3, "disagree": 0}, "on_each_pair's_order": {"agree": 2, "disagree": 0, "too_close_to_tell": 1}, "mean_difference": 0.0633, "mean_absolute_difference_as_percent_of_the_mean_size": 0.0, "mean_absolute_difference_in_changes_between_members_as_percent_of_their_mean_size": 4.1}, "PBEsol against r²SCAN": {"on_each_member's_sign": {"agree": 3, "disagree": 0}, "on_each_pair's_order": {"agree": 2, "disagree": 0, "too_close_to_tell": 1}, "mean_difference": 0.0133, "mean_absolute_difference_as_percent_of_the_mean_size": 0.0, "mean_absolute_difference_in_changes_between_members_as_percent_of_their_mean_size": 9.5}}}, {"quantity": "shift from the substrate's own line, of a surface atom that the species has changed, in eV", "methods_and_checks": ["Plane-wave PAW DFT in VASP 6.6.1, as the difference of total energies with and without a core hole, corrected on a surface for the hole's periodic images. Each functional takes the same structure, which r²SCAN+rVV10 in our DFT code relaxed, mostly from a learned potential's proposal. Each element's binding energies are tied to one measured line, so the functionals' agreement on their size shows little, and it's their changes between members that test them. The runs have a frozen core, and on our test molecules r²SCAN's 2p shifts of Al, Si, P and S were on average 6 to 7% larger than all-electron PySCF's, by up to 0.6 eV, and some metals' were off by as large a share or more. A small shift whose initial- and final-state parts nearly cancel can be off by a larger one. A member with unlike atoms of an element gives the sort that its note names. Unless the quantity names an element, that atom can be of another element from one member to the next, as the one that binds comes first. Outside metals each face has its own zero, its vacuum level, so a change of binding energy between faces includes that of their potentials, and spectra wouldn't show it as it stands. Members can differ in their site and coverage, and their own records have the known errors."], "members": [{"member": "SiH3(NMe2)", "note": "4f7/2 of surface Hf bonded to 6 O, and to N of the species; its sort is unchecked against measurements", "r²SCAN": 0.1, "HSE06": 0.12, "PBEsol": 0.1}, {"member": "SiH3(NEt2)", "note": "4f7/2 of surface Hf bonded to 6 O, and to N of the species; its sort is unchecked against measurements", "r²SCAN": 0.09, "HSE06": 0.11, "PBEsol": 0.09}, {"member": "SiH3(NiPr2)", "note": "1s of surface O bonded to 3 Hf, and to Si of the species; its sort is unchecked against measurements", "r²SCAN": 0.76, "HSE06": 0.76, "PBEsol": 0.69}, {"member": "SiH3(NSi2H6)", "note": "4f7/2 of surface Hf bonded to 6 O, and to N of the species; its sort is unchecked against measurements", "r²SCAN": 0.02, "HSE06": 0.02, "PBEsol": 0.01}], "agreement": {"margin": 0.1, "all methods": {"on_each_member's_sign": {"agree": 1, "disagree": 0, "too_close_to_tell": 3}, "on_each_pair's_order": {"agree": 3, "disagree": 0, "too_close_to_tell": 3}}, "HSE06 against r²SCAN": {"on_each_member's_sign": {"agree": 1, "disagree": 0, "too_close_to_tell": 3}, "on_each_pair's_order": {"agree": 3, "disagree": 0, "too_close_to_tell": 3}, "mean_difference": 0.01, "mean_absolute_difference_as_percent_of_the_mean_size": 4.1, "mean_absolute_difference_in_changes_between_members_as_percent_of_their_mean_size": 3.6}, "PBEsol against r²SCAN": {"on_each_member's_sign": {"agree": 1, "disagree": 0, "too_close_to_tell": 3}, "on_each_pair's_order": {"agree": 3, "disagree": 0, "too_close_to_tell": 3}, "mean_difference": -0.02, "mean_absolute_difference_as_percent_of_the_mean_size": 8.2, "mean_absolute_difference_in_changes_between_members_as_percent_of_their_mean_size": 9.9}}}]}